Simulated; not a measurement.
{"formula": "BeSiP2", "space_group": "I-42d", "property": "quasiparticle band gap", "method": {"name": "G₀W₀ from r²SCAN, without phonons or spin–orbit coupling", "program": "dft", "known_error": "In our tests on 44 semiconductors without heavy atoms, none an oxide, G₀W₀ from r²SCAN missed the measured band gap by 0.15 eV on average, and was more often too wide."}, "notes": ["Those differ slightly, which adds to the error of any difference between the runs, and can by itself fail a check.", "The DFT code gives the quasiparticle levels, and our own scripts extrapolate them in plane waves and k-points and interpolate them onto a denser mesh of k-points.", "Coordinates of k are in the reciprocal axes of the conventional cell."], "caution": "Some of these results are doubtful; see the notes after them.", "structure": {"cell": {"a": 5.117, "c": 10.201}, "sites": [["Be", "4a", 0, 0, 0], ["Si", "4b", 0, 0, 0.5], ["P", "8d", 0.2367, 0.25, 0.125]], "relaxed_in": "r²SCAN", "starting_structure": "a calculated one from the Alexandria database"}, "values": {"band_gap_eV": 2.12, "gap_type": "direct, or nearly so", "valence_top_at": "Γ", "conduction_bottom_at": "Γ", "least_direct_gap_eV": 2.12, "numerical_error_eV": 0.06, "quasiparticle_weight_at_valence_top": 0.78, "quasiparticle_weight_at_conduction_bottom": 0.8, "gap_between_the_same_states_in_r²SCAN_eV": 1.46, "gap_between_the_same_states_with_bare_exchange_eV": 6.9}, "ground_state": {"method": "r²SCAN", "program": "dft", "energy_above_hull_meV_per_atom": 0, "band_gap_eV": 1.46, "magnetic_order": "none"}, "notes_on_the_results": {"notes": ["Other k-points, in another valley or along a flat band, lie so near an edge in energy that whether the gap is direct is too close to tell. Taken at face value, the conduction band is 0.02 eV higher at the zone-boundary point k = (0, 0, 1) than at Γ.", "On 128 k-points, with the screening and the empty bands cut off at 100 eV, G₀W₀'s gap is an unconverged 1.93 eV. Extrapolating the mesh, from 32 and 128 points, changes that by 0.00 eV. Extrapolating the basis, by runs with harder PAW files and cutoffs of up to 260 eV on a coarser mesh, and by a remainder that is fitted to higher cutoffs in small cells, changes it by +0.18 eV. The numerical error is about ±0.06 eV, mostly from the basis."]}, "run_times": {"this_property": ["G₀W₀@r²SCAN quasiparticle energies with their ground state, 3 runs (8 atoms, 319 bands, 100 eV screening cutoff): from 7 s (2×2×2 k-mesh) to 65 s (128 k-points) on 4 vCPUs (AMD EPYC), summing to 91 s.", "G₀W₀@r²SCAN quasiparticle energies with their ground state, 3 runs (8 atoms, 2×2×2 k-mesh): from 36 s (344 bands, 105 eV screening cutoff) to 4.3 min (1,289 bands, 260 eV screening cutoff) on 4 vCPUs (AMD EPYC), summing to 6.2 min.", "r²SCAN single point with band energies (8 atoms, 75 k-points, bands at 15 k-points): 5 s on 4 vCPUs (AMD EPYC).", "Together these used 31 vCPU-minutes."]}}